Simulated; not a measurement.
{"material": "amorphous Zr₀.₉Hf₀.₁O₂ on Si", "family": "amorphous insulators on silicon, germanium and other cubic channels", "design": {"channel": "Si", "host": "Zr", "guest": "Hf", "share": 0.1, "nitrogen": 0}, "what": "one cell of amorphous Zr₀.₉Hf₀.₁O₂", "formula": "Hf3Zr30O66", "method": "Quenched from the melt with the learned potential PET-MAD, which also gave the vibrations, and relaxed with its cell in r²SCAN (our DFT code). The gap with vibrations is from one snapshot, so its difference from the gap at rest is noisy. A gap is at Γ. It passes over one filled level for every 20 anions, and up to as many empty ones that are spread over fewer than ten atoms. The optical permittivity is from r²SCAN in VASP.", "check_against_measurements": {"summary": "This method failed its check, against internal photoemission from one group on 12 channels and photoemission from seven groups on silicon. Between channels, a change in the insulator's conduction edge over the channel's valence edge was 0.68 eV off (root mean square), where 0.5 was allowed and predicting no change gives 0.70. A change of insulator was 0.69 eV off for electrons, against 0.64, and 0.87 for holes, against 0.92. Without silica, both were about twice as far off as predicting no change. Against internal photoemission, the conduction edges of insulators other than silica lay 0.5 eV too low on silicon, on average, and 0.5 eV too high on germanium. Barriers for holes were 0.7 eV too high on average, and Al₂O₃'s and HfO₂'s on silicon 0.9 to 2.3 eV too high. Nine of the alloy channels weren't compared, SiGe among them. The channel's gap, which the barrier for electrons subtracts, is unchecked, as are the density, the permittivity and the bonds.", "properties": {}}, "caveats": ["By our own rule, a cell is partly crystallised if its cations' strongest Bragg peak is over half a perfect crystal's. Glassy ones have 0.15 to 0.4 of it, and some lie between.", "The hybrid's gaps of these glasses can miss those of real films by about 2 eV either way. Silica's is 9.9 eV against a measured 8.9 (Afanas'ev and Stesmans, 2000)."], "quench_ps": 13.8, "partly_crystallised": true, "density_g_cm3": 5.65, "optical_permittivity_zz": 4.495, "gap_ev": {"r2scan": 4.349, "hse06": 5.463, "dielectric_dependent_pbe0": 5.964, "dielectric_dependent_pbe0_with_vibrations": 5.889}, "cations": {"Hf": {"anions_around": 5.667, "median_bond_angstrom": 2.043}, "Zr": {"anions_around": 6.833, "median_bond_angstrom": 2.145}}, "largest_force_left_ev_angstrom": 0.04, "structure_from_learned_potential": {"lattice_angstrom": [[10.842, 0.0, 0.0], [0.0, 10.842, 0.0], [0.0, 0.0, 10.842]], "sites_fractional": [["O", 0.52, 0.4583, 0.8843], ["Zr", 0.2058, 0.9162, 0.1373], ["O", 0.716, 0.1574, 0.4324], ["O", 0.8368, 0.6907, 0.2781], ["Zr", 0.2451, 0.6223, 0.3063], ["Zr", 0.9061, 0.3801, 0.9177], ["O", 0.9125, 0.3952, 0.5503], ["Zr", 0.1118, 0.3528, 0.1721], ["O", 0.8011, 0.224, 0.985], ["O", 0.8785, 0.0032, 0.919], ["Zr", 0.1308, 0.7694, 0.6138], ["O", 0.5706, 0.6457, 0.3117], ["O", 0.3552, 0.494, 0.3945], ["O", 0.2755, 0.2984, 0.0799], ["O", 0.553, 0.2423, 0.9767], ["Zr", 0.0396, 0.9703, 0.8217], ["Zr", 0.3625, 0.461, 0.0196], ["Zr", 0.5761, 0.1584, 0.5555], ["O", 0.88, 0.2692, 0.7609], ["Zr", 0.3415, 0.7363, 0.8572], ["O", 0.8923, 0.7198, 0.5123], ["O", 0.7256, 0.7759, 0.836], ["O", 0.4198, 0.9055, 0.8034], ["Hf", 0.702, 0.0363, 0.2905], ["O", 0.9165, 0.7598, 0.0152], ["O", 0.4379, 0.1258, 0.4172], ["O", 0.2033, 0.1294, 0.5424], ["O", 0.0535, 0.1716, 0.2156], ["O", 0.0742, 0.6869, 0.2116], ["O", 0.0404, 0.2534, 0.0026], ["O", 0.2687, 0.807, 0.013], ["O", 0.8033, 0.9727, 0.1472], ["Zr", 0.9885, 0.7905, 0.3446], ["O", 0.5857, 0.1305, 0.1749], ["O", 0.0113, 0.481, 0.0438], ["O", 0.9406, 0.0655, 0.6892], ["O", 0.7959, 0.5249, 0.7944], ["O", 0.8139, 0.9093, 0.3935], ["O", 0.047, 0.6005, 0.6639], ["Zr", 0.1923, 0.4957, 0.7431], ["Zr", 0.0371, 0.2492, 0.6452], ["Zr", 0.3159, 0.0265, 0.6846], ["Hf", 0.5463, 0.4644, 0.355], ["O", 0.1955, 0.8826, 0.7678], ["O", 0.3016, 0.352, 0.8539], ["O", 0.6354, 0.2382, 0.7205], ["Zr", 0.649, 0.5975, 0.897], ["O", 0.7063, 0.3869, 0.2979], ["Zr", 0.591, 0.8708, 0.7368], ["Zr", 0.4766, 0.288, 0.8099], ["O", 0.1372, 0.6977, 0.4375], ["O", 0.0492, 0.3959, 0.7907], ["O", 0.7658, 0.4625, 0.0337], ["O", 0.2397, 0.5045, 0.1663], ["O", 0.6382, 0.004, 0.8841], ["O", 0.3245, 0.0516, 0.0772], ["O", 0.7153, 0.0206, 0.6545], ["Zr", 0.5018, 0.0624, 0.0156], ["Zr", 0.3211, 0.2904, 0.4782], ["O", 0.0411, 0.9413, 0.2418], ["O", 0.706, 0.556, 0.4975], ["O", 0.568, 0.8943, 0.0772], ["Hf", 0.4056, 0.9453, 0.413], ["O", 0.6842, 0.8048, 0.5848], ["O", 0.5745, 0.8927, 0.3369], ["O", 0.2629, 0.9925, 0.3074], ["O", 0.4015, 0.2072, 0.6488], ["Zr", 0.7085, 0.7265, 0.419], ["Zr", 0.1113, 0.0867, 0.3781], ["O", 0.5161, 0.3371, 0.4866], ["O", 0.5103, 0.4169, 0.1713], ["O", 0.9702, 0.832, 0.7134], ["O", 0.1496, 0.1286, 0.7792], ["O", 0.69, 0.6886, 0.0653], ["Zr", 0.8617, 0.3142, 0.381], ["O", 0.4921, 0.987, 0.5939], ["Zr", 0.9299, 0.1072, 0.0906], ["O", 0.1961, 0.3672, 0.6012], ["Zr", 0.515, 0.7416, 0.1606], ["O", 0.3858, 0.1243, 0.8648], ["O", 0.0394, 0.9209, 0.4907], ["O", 0.9736, 0.4181, 0.2833], ["O", 0.2719, 0.6649, 0.6904], ["O", 0.9745, 0.1858, 0.4697], ["Zr", 0.9032, 0.6148, 0.1181], ["Zr", 0.2231, 0.1735, 0.957], ["Zr", 0.8612, 0.9158, 0.5805], ["Zr", 0.6697, 0.3076, 0.1224], ["O", 0.451, 0.64, 0.0262], ["Zr", 0.7574, 0.8607, 0.998], ["O", 0.2541, 0.5707, 0.9084], ["O", 0.2901, 0.8869, 0.5483], ["O", 0.5185, 0.6941, 0.7934], ["O", 0.8164, 0.1973, 0.2207], ["O", 0.3488, 0.7719, 0.2609], ["Zr", 0.7759, 0.125, 0.7992], ["O", 0.1017, 0.0181, 0.0043], ["Zr", 0.8639, 0.5569, 0.6192], ["O", 0.2062, 0.2728, 0.3395]]}, "structure_after_r2scan": {"lattice_angstrom": [[10.816, 0.11, -0.069], [0.11, 10.802, 0.32], [-0.069, 0.32, 10.897]], "sites_fractional": [["O", 0.5147, 0.4625, 0.8766], ["Zr", 0.2127, 0.9092, 0.1357], ["O", 0.7136, 0.1581, 0.4329], ["O", 0.8256, 0.6955, 0.2847], ["Zr", 0.2326, 0.6171, 0.2978], ["Zr", 0.9051, 0.3812, 0.9147], ["O", 0.9195, 0.3919, 0.5427], ["Zr", 0.1092, 0.3509, 0.1658], ["O", 0.8016, 0.2184, 0.9846], ["O", 0.8839, 0.9936, 0.9232], ["Zr", 0.1409, 0.7794, 0.6059], ["O", 0.5659, 0.6429, 0.322], ["O", 0.3469, 0.4848, 0.3876], ["O", 0.2727, 0.2939, 0.0806], ["O", 0.552, 0.2452, 0.9764], ["Zr", 0.046, 0.9651, 0.8249], ["Zr", 0.358, 0.4582, 0.0171], ["Zr", 0.5796, 0.1672, 0.5596], ["O", 0.8871, 0.2663, 0.7631], ["Zr", 0.3384, 0.7382, 0.8547], ["O", 0.8959, 0.7221, 0.5146], ["O", 0.7272, 0.7759, 0.8485], ["O", 0.4248, 0.9086, 0.8129], ["Hf", 0.7051, 0.0378, 0.2942], ["O", 0.9129, 0.7482, 0.0343], ["O", 0.4341, 0.1413, 0.4194], ["O", 0.2019, 0.1323, 0.5454], ["O", 0.0511, 0.1687, 0.2177], ["O", 0.0568, 0.6616, 0.2273], ["O", 0.0423, 0.2547, 0.0009], ["O", 0.2446, 0.8093, 0.997], ["O", 0.7994, 0.9738, 0.148], ["Zr", 0.9829, 0.7891, 0.3443], ["O", 0.5827, 0.128, 0.1756], ["O", 0.0034, 0.4801, 0.0403], ["O", 0.946, 0.0638, 0.6908], ["O", 0.7949, 0.5253, 0.7956], ["O", 0.8189, 0.9123, 0.3943], ["O", 0.0592, 0.6086, 0.6475], ["Zr", 0.193, 0.4981, 0.7401], ["Zr", 0.0377, 0.2485, 0.6387], ["Zr", 0.3196, 0.0339, 0.6906], ["Hf", 0.5375, 0.4599, 0.3412], ["O", 0.2012, 0.8856, 0.7603], ["O", 0.2982, 0.3515, 0.8537], ["O", 0.6367, 0.2398, 0.7226], ["Zr", 0.6478, 0.5972, 0.8953], ["O", 0.7017, 0.3891, 0.2921], ["Zr", 0.5954, 0.8742, 0.7414], ["Zr", 0.4773, 0.2948, 0.8069], ["O", 0.149, 0.7143, 0.4303], ["O", 0.0367, 0.415, 0.7811], ["O", 0.76, 0.4543, 0.0307], ["O", 0.2362, 0.5017, 0.1585], ["O", 0.6418, 0.0044, 0.8906], ["O", 0.3297, 0.0436, 0.0746], ["O", 0.7206, 0.0236, 0.6609], ["Zr", 0.507, 0.0608, 0.0159], ["Zr", 0.317, 0.2984, 0.4776], ["O", 0.0443, 0.9325, 0.2307], ["O", 0.7215, 0.5596, 0.515], ["O", 0.5689, 0.887, 0.0873], ["Hf", 0.4119, 0.9617, 0.4212], ["O", 0.6922, 0.811, 0.5919], ["O", 0.5746, 0.8988, 0.3519], ["O", 0.2662, 0.9894, 0.3092], ["O", 0.4019, 0.2159, 0.6486], ["Zr", 0.7076, 0.7275, 0.4301], ["Zr", 0.1163, 0.0846, 0.3805], ["O", 0.5198, 0.3435, 0.487], ["O", 0.5037, 0.4204, 0.1631], ["O", 0.9779, 0.8305, 0.7147], ["O", 0.1531, 0.1295, 0.7812], ["O", 0.6866, 0.674, 0.0714], ["Zr", 0.8587, 0.3128, 0.3798], ["O", 0.4952, 0.9975, 0.6009], ["Zr", 0.9345, 0.099, 0.0921], ["O", 0.1932, 0.369, 0.6015], ["Zr", 0.5146, 0.7267, 0.1547], ["O", 0.3904, 0.1282, 0.8652], ["O", 0.041, 0.9244, 0.4865], ["O", 0.9603, 0.4196, 0.2702], ["O", 0.2801, 0.6661, 0.6892], ["O", 0.9739, 0.1816, 0.4684], ["Zr", 0.8904, 0.5958, 0.1358], ["Zr", 0.2243, 0.175, 0.9553], ["Zr", 0.8644, 0.9172, 0.5832], ["Zr", 0.6706, 0.3024, 0.1182], ["O", 0.4467, 0.6438, 0.0135], ["Zr", 0.76, 0.854, 0.0097], ["O", 0.2476, 0.5709, 0.9047], ["O", 0.2985, 0.8959, 0.5524], ["O", 0.5218, 0.6986, 0.7846], ["O", 0.8151, 0.195, 0.2216], ["O", 0.337, 0.7577, 0.2309], ["Zr", 0.7815, 0.1232, 0.8027], ["O", 0.1035, 0.023, 0.0046], ["Zr", 0.8784, 0.5504, 0.625], ["O", 0.1975, 0.2774, 0.3404]]}, "run_times": ["r²SCAN and HSE06 on the channel's crystal in our DFT code (8 atoms): 26 s on 16 vCPUs (Intel Xeon).", "melt, quench and vibrations of the glass with PET-MAD, 6 runs (99 atoms): 2,124 to 2,845 s each on 4 vCPUs (AMD EPYC).", "r²SCAN relaxation of the glass in our DFT code, 6 runs (99 atoms): 138 to 307 s each on 16 vCPUs (AMD EPYC).", "levels of the glass in our DFT code, once with HSE06 and twice with dielectric-dependent PBE0, 6 runs (99 atoms): 221 to 571 s each on 16 vCPUs (AMD EPYC, Intel Xeon).", "melt and quench of the insulator on the channel with PET-MAD, 10 runs (215 atoms): 540 to 1,748 s each on 16 vCPUs (AMD EPYC, Intel Xeon).", "r²SCAN relaxation of the stack in our DFT code, 10 runs (215 atoms): 128 to 600 s each on 16 vCPUs (AMD EPYC, Intel Xeon)."]}